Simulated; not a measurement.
{"formula": "ZnAs2O4", "space_group": "P2_1/c", "property": "Seebeck coefficient against doping and temperature", "of": {"carriers": "holes"}, "method": {"name": "Boltzmann equation at a constant relaxation time, on r²SCAN's bands with spin–orbit coupling and without rVV10", "program": "The DFT code and BoltzTraP2 26.3.1", "known_error": "In our only tests with gaps over 1 eV in r²SCAN, on three oxides and TiCoSb, whose gaps reach 2.2 eV, it fell short of all 14 measured coefficients, typically by a third. Our checks add no k-points between the lines that a note describes, so a value can occasionally be off by several times what they show, above all where many bands cross near an edge, as in a supercell."}, "notes": ["Each mass is that of one parabolic band with as many holes and the same conductivity or Seebeck coefficient.", "The values without an axis are for grains of all orientations side by side. In so low a symmetry the axes are the conductivity's principal ones, which are found anew at each doping and temperature.", "While one sign of carrier conducts, the coefficient depends on how the relaxation time changes with energy, and not on its length. The second set of values has scattering in proportion to the density of states, which in doped crystals missed measurements by more, nearly always falling short, and sometimes had the wrong sign.", "Doping only moves the Fermi level in the static crystal's bands, which is crude at 10²¹ per cm³. Phonon drag and polarons are left out, and whether the crystal can be so doped or so heated isn't calculated.", "The remaining notes are on the crystal's structure and ground state.", "The gap in r²SCAN+rVV10 is typically 20 to 30% too narrow, by our tests."], "caution": "Some of these results are doubtful; see the notes after them.", "values": {"net_doping_per_cm3": [1e+18, 1e+19, 1e+20, 1e+21], "seebeck_coefficient_microvolt_per_K": {"300 K": [712, 514, 316, 124], "600 K": [776, 577, 379, 184], "900 K": [815, 617, 419, 223]}, "seebeck_coefficient_with_scattering_by_density_of_states_microvolt_per_K": {"300 K": [691, 493, 296, 103], "600 K": [750, 551, 353, 156], "900 K": [788, 590, 392, 196]}, "seebeck_coefficient_by_axis_microvolt_per_K": {"best conducting": {"300 K": [715, 516, 318, 123], "600 K": [774, 575, 377, 180], "900 K": [809, 611, 412, 215]}, "second": {"300 K": [692, 493, 295, 108], "600 K": [757, 559, 361, 205], "900 K": [841, 643, 445, 249]}, "third": {"300 K": [736, 538, 339, 141], "600 K": [799, 600, 402, 167], "900 K": [798, 599, 401, 206]}}, "conductivity_over_relaxation_time_1e18_per_ohm_m_s": {"300 K": [0.0078, 0.078, 0.77, 7.5], "600 K": [0.0068, 0.068, 0.67, 6.3], "900 K": [0.0058, 0.058, 0.58, 5.5]}, "conductivity_over_relaxation_time_by_axis_1e18_per_ohm_m_s": {"best conducting": {"300 K": [0.012, 0.12, 1.2, 11], "600 K": [0.01, 0.1, 1.0, 9.5], "900 K": [0.0086, 0.086, 0.86, 8.1]}, "second": {"300 K": [0.0069, 0.069, 0.67, 5.6], "600 K": [0.0051, 0.051, 0.51, 5.0], "900 K": [0.0048, 0.048, 0.48, 4.8]}, "third": {"300 K": [0.0048, 0.048, 0.49, 5.3], "600 K": [0.005, 0.05, 0.5, 4.5], "900 K": [0.0041, 0.041, 0.4, 3.7]}}, "fermi_level_below_the_valence_band_top_eV": {"300 K": [-0.16, -0.1, -0.03, 0.05], "600 K": [-0.36, -0.24, -0.12, 0.02], "900 K": [-0.58, -0.4, -0.22, -0.03]}, "conductivity_mass_in_electron_masses": {"300 K": [3.6, 3.6, 3.6, 3.8], "600 K": [4.2, 4.2, 4.2, 4.4], "900 K": [4.8, 4.8, 4.9, 5.1]}, "seebeck_mass_in_electron_masses": {"300 K": [5.4, 5.4, 5.4, 4.7], "600 K": [4.5, 4.4, 4.4, 4.2], "900 K": [4.0, 4.0, 4.0, 3.9]}, "highest_power_factor_over_relaxation_time_1e10_W_per_m_K2_s": {"300 K": 12, "600 K": 21, "900 K": 27}, "doping_at_that_power_factor_per_cm3": {"300 K": 6e+20, "600 K": 1e+21, "900 K": 1e+21}, "seebeck_coefficient_at_that_power_factor_microvolt_per_K": {"300 K": 167, "600 K": 184, "900 K": 223}, "gap_of_these_bands_eV": 3.97}, "structure": {"cell": {"a": 4.531, "b": 4.989, "c": 17.469, "beta": 91.07}, "sites": [["Zn", "4e", 0.2452, 0.0122, 0.2487], ["As", "4e", 0.0094, 0.7267, 0.0906], ["As", "4e", 0.4926, 0.7175, 0.9068], ["O", "4e", 0.0093, 0.2346, 0.8091], ["O", "4e", 0.1097, 0.6204, 0.9117], ["O", "4e", 0.3915, 0.6295, 0.0836], ["O", "4e", 0.496, 0.2372, 0.6936]], "relaxed_in": "r²SCAN+rVV10", "starting_structure": "a measured one from the Crystallography Open Database"}, "ground_state": {"method": "r²SCAN+rVV10", "program": "dft", "energy_above_hull_meV_per_atom": 0, "magnetic_order": "none"}, "notes_on_the_results": {"notes": ["The bands have a gap of 3.97 eV, against a gap of 3.98 eV without spin–orbit coupling.", "The sums count the calculated bands' states within 1.2 eV of the band edges, with BoltzTraP2's limit on the Fermi function's argument (fd._FD_XMAX) set to 60. For the second set, our script finds the mean squared velocity at each energy in bins of 0.005 meV, on up to eight randomly shifted k-meshes.", "BoltzTraP2 interpolated the bands from 2,249 k-points that symmetry leaves distinct, and misses further points near the edges by about 1 meV. The crystal's lattice planes lie up to 17.5 Å apart, so each k-point near a band edge was put on a line of 16 across the zone, at right angles to those planes. As a check, the sums were repeated with lines of half as many, and with a Fourier series that is smoother from one line to the next, each time with other random shifts. That changes the given tables of Seebeck coefficients and conductivities by 5% or less, with a coefficient's size taken as at least 86 μV/K and at most 500.", "The highest power factor is sought among the dopings of 10¹⁷ to 10²¹ per cm³ that give the coefficient the carriers' own sign, and leave the Fermi level within 0.5 eV of the gap. At 600 and 900 K it is still rising at one of those limits.", "The remaining notes are on the crystal's structure and ground state.", "An estimate puts this formula's other structure higher. It rests on a stored DFT result in the DFT code's r²SCAN+D4, shifted by a fit to the scale of the DFT code's r²SCAN+rVV10. Only the shift depends on a structure that a learned potential relaxed."]}, "run_times": {"this_property": ["r²SCAN single point, 2 runs (28 atoms): 12 s (24 k-points) and 58 s (96 k-points) on 4 vCPUs (Intel Xeon).", "r²SCAN single point with band energies, 3 runs (28 atoms, 24 k-points): from 66 s (bands at 51 k-points) to 98 s (bands at 32 k-points) on 4 vCPUs, summing to 4.0 min.", "r²SCAN+SOC single point with band energies, 5 runs (28 atoms, 24 k-points): from 37 s (bands at 35 k-points) to 88 s (bands at 103 k-points) on 16 vCPUs (AMD EPYC), summing to 6.0 min.", "r²SCAN+SOC single point with band energies, 13 runs (28 atoms, 24 k-points): from 1.9 min (bands at 144 k-points) to 7.6 min (bands at 145 k-points) on 16 vCPUs (Intel Xeon), summing to 50 min.", "BoltzTraP2, band interpolation and Boltzmann transport, 3 runs (28 atoms, 20 bands): from 33 s (1,141 irreducible k-points) to 3.3 min (2,249 irreducible k-points) on 4 vCPUs (AMD EPYC), summing to 5.1 min.", "Together these used 16 vCPU-hours."]}}